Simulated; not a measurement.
{"formula": "NaLi2AgS2", "space_group": "Ibam", "property": "electric field gradients and quadrupole couplings", "method": {"name": "r²SCAN", "program": "dft", "known_error": "In our tests on 74 crystals, 83 quadrupole couplings of various elements lay typically 10% from the measured ones, and within 25% four times in five, though small ones can be far off."}, "notes": ["The gradients are for atoms at rest. Vzz is the tensor's principal value of largest size. A coupling is the size of eQVzz/h, for the isotope's tabulated quadrupole moment Q (Stone, IAEA, INDC(NDS)-0833, 2021).", "The remaining notes are on the crystal's structure and ground state.", "r²SCAN puts Cu's and Ag's filled d levels too high, so such a compound's gap is typically 0.6 to 1.1 eV too narrow, and can close."], "values": {"sites": {"Na": {"Vzz_1e21_V_per_m2": -0.52, "asymmetry": 0.07, "Vzz_axis": "along b", "isotope": "23Na", "quadrupole_coupling_size_MHz": 1.31, "highest_NQR_line_MHz": 0.654}, "Li": {"Vzz_1e21_V_per_m2": -0.086, "asymmetry": 0.34, "isotope": "7Li", "quadrupole_coupling_size_MHz": 0.083, "highest_NQR_line_MHz": 0.042}, "Ag": {"Vzz_1e21_V_per_m2": -21.9, "asymmetry": 0.22}, "S": {"Vzz_1e21_V_per_m2": 6.75, "asymmetry": 0.01, "isotope": "33S", "quadrupole_coupling_size_MHz": 11.3, "highest_NQR_line_MHz": 5.66}}}, "structure": {"cell": {"a": 5.924, "b": 12.146, "c": 6.311}, "sites": [["Na", "4a", 0, 0, 0.25], ["Li", "8g", 0, 0.2611, 0.25], ["Ag", "4d", 0.5, 0, 0], ["S", "8j", 0.2373, 0.1484, 0]], "relaxed_in": "r²SCAN", "starting_structure": "a calculated one, made by putting other elements into a structure from the Materials Project or the Crystallography Open Database and relaxing it with the learned potential PET-OMat"}, "ground_state": {"method": "r²SCAN", "program": "dft", "energy_above_hull_meV_per_atom": 10, "magnetic_order": "none"}, "run_times": {"this_property": ["r²SCAN single point with electric field gradients (12 atoms, 200 k-points): 18 s on 4 vCPUs (Intel Xeon)."]}}